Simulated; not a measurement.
{"formula": "Ac3FeO6", "space_group": "Cmc2_1", "property": "orbital make-up of the electronic states", "method": {"name": "r²SCAN+U (U = 2.5 eV on Fe), with Löwdin's projections of the states", "program": "our DFT code", "known_error": "In our tests on eleven compounds of Cr to Ni, VASP's U, which acts on other orbitals than our DFT code's, gave the d states 1 to 9 points more of the valence edge, in one made the lowest empty state another band's, and moved the d states' centre up by up to 0.4 eV and the anion's p down by up to 0.6 in the five where those were compared, while another choice of orbitals often changes a share by 10 to 60% of itself."}, "notes": ["Our DFT code projects the states on free atoms' orbitals, made orthogonal by Löwdin's method, and our own script averages over energy, so counts and shares are approximate.", "A shell's centre is the mean energy of the middle 80% of its filled states, over all its element's atoms, and its marks are the means around their 10% and 90% points. Its count includes its share of the bonds, so a formally empty shell has one too.", "What a shell has below the lowest energy that is counted, as in the 2s bands of N, O and F, is left out, so its count can be short.", "Energies are from the valence-band top, and states are counted down to −12 eV. A shell may have gaps between its marks, so its centre is a mean and needn't be a level. Weight in a distant band can pull a mark far out, and the centre too.", "The U lowers the filled states of the shell that it acts on and raises the empty ones, so these figures depend on its size.", "The shares of the highest filled and the lowest empty state are means over any states that are degenerate with them. Those within 0.3 eV can differ, since a flatter band nearby can outweigh that state.", "The rest of the states lies in shells that aren't named, such as most elements' outer s, or in no orbital, as between the atoms. Most metals' empty p shells aren't projected on, so their neighbours' counts and shares take in part of that weight.", "The d shell of Ac is wide enough to take in part of the neighbours' states, so its weight in the filled states can be too high.", "The f shell of Ac is empty in the free atom, so its count is mixed in from other states, and its weight in the filled states depends much on the projection.", "r²SCAN puts the empty f levels of Ac too low, so their share of the lowest empty states can be too high.", "The values leave out spin–orbit coupling.", "The remaining notes are on the crystal's structure and ground state.", "In our tests on oxides, the gap in r²SCAN with a U missed measured ones by 0.5 eV on average, and was about as often too wide as too narrow.", "r²SCAN+U can choose the wrong magnetic order, or give one to a crystal that really has none."], "values": {"filled_shells": {"Fe 3d": {"electrons_per_atom": 5.7, "centre_eV": -4.82, "lower_mark_eV": -5.7, "upper_mark_eV": -1.0}, "Ac 6d": {"electrons_per_atom": 1.1, "centre_eV": -2.09, "lower_mark_eV": -3.4, "upper_mark_eV": -1.0}, "Ac 5f": {"electrons_per_atom": 0.4, "centre_eV": -1.54, "lower_mark_eV": -3.6, "upper_mark_eV": -0.6}, "O 2p": {"electrons_per_atom": 4.8, "centre_eV": -1.66, "lower_mark_eV": -3.2, "upper_mark_eV": -0.5}}, "shares_within_0.3_eV_of_the_valence_band_top_percent": {"O 2p": 78, "Fe 3d": 13, "Ac 5f": 2, "Ac 6d": 2, "the rest": 4}, "shares_within_0.3_eV_of_the_conduction_band_bottom_percent": {"Fe 3d": 77, "O 2p": 12, "Ac 6d": 6, "Ac 5f": 2, "the rest": 3}, "shares_of_the_highest_filled_state_percent": {"O 2p": 81, "Fe 3d": 11, "Ac 5f": 2, "Ac 6d": 1, "the rest": 3}, "shares_of_the_lowest_empty_state_percent": {"Fe 3d": 44, "Ac 6d": 16, "O 2p": 13, "Ac 5f": 5, "the rest": 23}, "other_spins_edge_below_the_valence_band_top_eV": 0.37, "other_spins_edge_above_the_conduction_band_bottom_eV": 0.5, "top_and_bottom_have_opposite_spins": true}, "structure": {"cell": {"a": 9.727, "b": 12.24, "c": 5.876}, "sites": [["Fe", "4a", 0, 0.1917, 0], ["Ac", "4a", 0, 0.3936, 0.4288], ["Ac", "8b", 0.1935, 0.108, 0.4624], ["O", "4a", 0, 0.0483, 0.1236], ["O", "4a", 0, 0.2135, 0.6802], ["O", "8b", 0.1489, 0.2585, 0.1594], ["O", "8b", 0.1588, 0.4898, 0.6984]], "relaxed_in": "r²SCAN+U (U = 2.5 eV on Fe)", "starting_structure": "a calculated one from the Alexandria database"}, "ground_state": {"method": "r²SCAN+U", "program": "our DFT code", "energy_above_hull_meV_per_atom": 21, "magnetic_order": "ferromagnetic"}, "run_times": {"this_property": ["Our DFT code, r²SCAN+U single point with density of states (20 atoms, 80 k-points, 640-point k-mesh for the density of states, spin-polarised): 6.8 min on 16 vCPUs (Intel Xeon)."]}}